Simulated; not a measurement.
{"formula": "Zr4InGeC2", "space_group": "P-6m2", "property": "plasma frequency and Fermi velocity", "method": {"name": "r²SCAN", "program": "The DFT code and BoltzTraP2 26.3.1", "known_error": "In our tests on 28 metals, its plasma frequencies missed the measured ones by 13% in the median and were mostly too high, most of all in the magnets Fe and FeSn, at 1.7 and 2.6 times the measured."}, "notes": ["BoltzTraP2 interpolated the bands from 300 irreducible k-points. The sums over the Fermi surface are at 300 K, without spin–orbit coupling. The plasma frequency is Drude's, unscreened. All electrons are taken to have one mean free path λ, which isn't calculated. Correlations that make electrons heavier are left out."], "values": {"plasma_frequency_eV": 3.8, "rms_fermi_velocity_1e5_m_per_s": 5.34, "resistivity_times_mean_free_path_1e-16_ohm_m2": 18.9, "lowest_plasma_frequency_eV": 2.7, "highest_plasma_frequency_eV": 4.25, "resistivity_times_mean_free_path_along_best_axis_1e-16_ohm_m2": 15.9, "resistivity_times_mean_free_path_along_worst_axis_1e-16_ohm_m2": 30.7}, "structure": {"cell": {"a": 3.355, "c": 14.354}, "sites": [["Zr", "2g", 0, 0, 0.3494], ["Zr", "2h", "1/3", "2/3", 0.175], ["In", "1a", 0, 0, 0], ["Ge", "1d", "1/3", "2/3", 0.5], ["C", "2i", "2/3", "1/3", 0.2611]], "relaxed_in": "r²SCAN", "starting_structure": "a calculated one from the Open Quantum Materials Database"}, "ground_state": {"method": "r²SCAN", "program": "dft", "energy_above_hull_meV_per_atom": 42, "magnetic_order": "none"}, "notes_on_the_results": {"notes": ["The plasma frequency is 4.25 eV in the ab plane and 2.70 along c, with a root mean square of 3.80. On their own k-mesh, these sums have 0.34 states per eV and atom at the Fermi level.", "The resistivity times λ is 15.9 × 10⁻¹⁶ Ω m² in the ab plane and 30.7 along c, with a harmonic mean of 18.9."]}, "run_times": {"this_property": ["r²SCAN single point with band energies, 2 runs (8 atoms, 432 k-points): 16 s (bands at 72 k-points) and 24 s (bands at 132 k-points) on 4 vCPUs (AMD EPYC).", "r²SCAN single point with band energies, 3 runs (8 atoms, 432 k-points): from 11 s (bands at 300 k-points) to 13 s (bands at 320 k-points) on 16 vCPUs (AMD EPYC), summing to 36 s.", "BoltzTraP2, band interpolation and Boltzmann transport, 3 runs (8 atoms, 6 bands): from 5 s (72 irreducible k-points) to 6 s (300 irreducible k-points) on 4 vCPUs (Intel Xeon), summing to 16 s.", "Together these used 13 vCPU-minutes."]}}